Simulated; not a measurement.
{"formula": "Lu5Sn3", "space_group": "P6_3/mcm", "property": "electric field gradients and quadrupole couplings", "method": {"name": "r²SCAN", "program": "dft", "known_error": "In our tests on 74 crystals, 83 quadrupole couplings of various elements lay typically 10% from the measured ones, and within 25% four times in five, though small ones can be far off."}, "notes": ["The gradients are for atoms at rest. Vzz is the tensor's principal value of largest size. A coupling is the size of eQVzz/h, for the isotope's tabulated quadrupole moment Q (Stone, IAEA, INDC(NDS)-0833, 2021). A site's number counts its element's sites in the structure's order.", "Spin–orbit coupling is left out, which can move the gradients at and beside Lu and Sn. In our tests it moved some heavy elements' by next to nothing, and Bi's in Bi₂Se₃ by over half."], "caution": "Some of these results are doubtful; see the notes after them.", "values": {"sites": {"Lu1": {"Vzz_1e21_V_per_m2": -3.07, "asymmetry": 0.0, "Vzz_axis": "along c (towards a neighbouring Lu)", "isotope": "175Lu", "quadrupole_coupling_size_MHz": 259, "highest_NQR_line_MHz": 55.5}, "Lu2": {"Vzz_1e21_V_per_m2": -9.05, "asymmetry": 0.47, "Vzz_axis": "at right angles to c (towards a neighbouring Sn)", "isotope": "175Lu", "quadrupole_coupling_size_MHz": 764, "highest_NQR_line_MHz": 160}, "Sn": {"Vzz_1e21_V_per_m2": 10.5, "asymmetry": 0.02}}}, "structure": {"cell": {"a": 8.717, "c": 6.356}, "sites": [["Lu", "4d", "1/3", "2/3", 0], ["Lu", "6g", 0.2374, 0, 0.25], ["Sn", "6g", 0.6054, 0, 0.25]], "relaxed_in": "r²SCAN", "starting_structure": "a calculated one from the Materials Project"}, "ground_state": {"method": "r²SCAN", "program": "dft", "energy_above_hull_meV_per_atom": 0, "magnetic_order": "none"}, "notes_on_the_results": {"notes": ["At Sn, a coarser mesh of k-points may change the gradient by up to a quarter, or by 0.04 × 10²¹ V/m² where it is small."]}, "run_times": {"this_property": ["r²SCAN single point with electric field gradients (16 atoms, 640 k-points): 36 s on 16 vCPUs (AMD EPYC).", "r²SCAN single point with electric field gradients (16 atoms, 288 k-points): 76 s on 4 vCPUs (AMD EPYC).", "Together these used 15 vCPU-minutes."]}}